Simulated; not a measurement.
{"formula": "C5H9Cl5MoNO2", "space_group": "P2_1", "property": "orbital make-up of the electronic states", "method": {"name": "r²SCAN+rVV10, with Löwdin's projections of the states", "program": "our DFT code", "known_error": "In our tests on 61 crystals, our DFT code and VASP agreed within 0.05 eV on a centre and 1 point on a share nine times in ten, but another choice of orbitals often changes a share by 10 to 60% of itself, and typically moves a centre by 0.1 eV, or by 0.3 for an early metal's d and 0.7 for a metal's p."}, "notes": ["Our DFT code projects the states on free atoms' orbitals, made orthogonal by Löwdin's method, and our own script averages over energy, so counts and shares are approximate.", "A shell's centre is the mean energy of the middle 80% of its filled states, over all its element's atoms, and its marks are the means around their 10% and 90% points. Its count includes its share of the bonds, so a formally empty shell has one too.", "Energies are from the valence-band top, and states are counted down to −12 eV. A shell may have gaps between its marks, so its centre is a mean and needn't be a level. Weight in a distant band can pull a mark far out, and the centre too.", "The shares of the highest filled and the lowest empty state are means over any states that are degenerate with them. Those within 0.3 eV can differ, since a flatter band nearby can outweigh that state.", "The rest of the states lies in shells that aren't named, such as most elements' outer s, or in no orbital, as between the atoms. Most metals' empty p shells aren't projected on, so their neighbours' counts and shares take in part of that weight.", "The remaining notes are on the crystal's structure and ground state.", "Without a U, the gap in r²SCAN+rVV10 of a compound with moments on an open d shell can be several times too narrow.", "r²SCAN+rVV10 can choose the wrong magnetic order, or give one to a crystal that really has none."], "caution": "Some of these results are doubtful; see the notes after them.", "values": {"filled_shells": {"N 2p": {"electrons_per_atom": 3.6, "centre_eV": -8.14, "lower_mark_eV": -10.5, "upper_mark_eV": -4.8}, "H 1s": {"electrons_per_atom": 0.6, "centre_eV": -6.24, "lower_mark_eV": -10.7, "upper_mark_eV": -3.2}, "Mo 4d": {"electrons_per_atom": 3.9, "centre_eV": -4.27, "lower_mark_eV": -5.4, "upper_mark_eV": -0.3}, "C 2p": {"electrons_per_atom": 2.7, "centre_eV": -5.7, "lower_mark_eV": -9.9, "upper_mark_eV": -3.2}, "O 2p": {"electrons_per_atom": 4.4, "centre_eV": -4.78, "lower_mark_eV": -7.3, "upper_mark_eV": -2.2}, "Cl 3p": {"electrons_per_atom": 5.4, "centre_eV": -2.78, "lower_mark_eV": -4.9, "upper_mark_eV": -1.6}}, "shares_within_0.3_eV_of_the_valence_band_top_percent": {"Mo 4d": 59, "Cl 3p": 37, "H 1s": 1, "the rest": 2}, "shares_within_0.3_eV_of_the_conduction_band_bottom_percent": {"Mo 4d": 70, "Cl 3p": 17, "O 2p": 8, "H 1s": 1, "the rest": 3}, "shares_of_the_highest_filled_state_percent": {"Mo 4d": 59, "Cl 3p": 37, "H 1s": 1, "the rest": 2}, "shares_of_the_lowest_empty_state_percent": {"Mo 4d": 76, "Cl 3p": 19, "H 1s": 1, "C 2p": 1, "the rest": 3}, "other_spins_edge_below_the_valence_band_top_eV": 1.33, "other_spins_edge_above_the_conduction_band_bottom_eV": 0.29, "top_and_bottom_have_opposite_spins": true}, "structure": {"cell": {"a": 7.994, "b": 6.532, "c": 11.443, "beta": 96.25}, "sites": [["N", "2a", 0.1427, 0.0051, 0.2106], ["H", "2a", 0.0391, 0.8751, 0.6475], ["H", "2a", 0.049, 0.298, 0.1606], ["H", "2a", 0.0664, 0.6129, 0.6161], ["H", "2a", 0.0853, 0.8644, 0.1987], ["H", "2a", 0.1085, 0.6071, 0.8304], ["H", "2a", 0.2146, 0.0245, 0.142], ["H", "2a", 0.2176, 0.1918, 0.4831], ["H", "2a", 0.2667, 0.3353, 0.3604], ["H", "2a", 0.3849, 0.0113, 0.3103], ["Mo", "2a", 0.3825, 0.0802, 0.8563], ["C", "2a", 0.009, 0.1696, 0.2114], ["C", "2a", 0.01, 0.222, 0.3407], ["C", "2a", 0.1955, 0.2045, 0.3878], ["C", "2a", 0.2162, 0.8246, 0.3968], ["C", "2a", 0.2529, 0.011, 0.3262], ["O", "2a", 0.0949, 0.7187, 0.3805], ["O", "2a", 0.3223, 0.8577, 0.7979], ["Cl", "2a", 0.1294, 0.1899, 0.9296], ["Cl", "2a", 0.3239, 0.3108, 0.7009], ["Cl", "2a", 0.3311, 0.5714, 0.1784], ["Cl", "2a", 0.3705, 0.7875, 0.5178], ["Cl", "2a", 0.478, 1.0057, 0.0559]], "relaxed_in": "r²SCAN+rVV10", "starting_structure": "a measured one from the Crystallography Open Database"}, "ground_state": {"method": "r²SCAN+rVV10", "program": "our DFT code", "energy_above_hull_meV_per_atom": 144, "magnetic_order": "ferromagnetic", "kind_of_order_is_decided_in_this_method": false}, "notes_on_the_results": {"notes": ["What a shell has below the lowest energy that is counted, as in the 2s bands of N, O and F, is left out, so its count can be short. That limit may run through a band here, so the marks and centres of N 2p and H 1s may depend on it.", "The remaining notes are on the crystal's structure and ground state.", "The magnetic order is undecided, since the lowest states are too close to rank with confidence."]}, "run_times": {"this_property": ["Our DFT code, r²SCAN+rVV10 single point with density of states (46 atoms, 48 k-points, 315-point k-mesh for the density of states, spin-polarised): 4.2 min on 16 vCPUs (AMD EPYC)."]}}